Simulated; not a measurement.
{"formula": "Sr2La4Mg2RuO12", "space_group": "I4/mmm", "property": "relaxed structure and formation energy", "method": {"name": "r²SCAN", "program": "dft", "known_error": "On oxides and halides in our tests, it missed measured formation enthalpies by 0.07 eV per atom and volumes by 1% on average. Its competing phases and elements may have used any of our builds. Put on one zero, their energies agreed within 0.13 meV per atom in nine of ten, but about one magnetic run in fifty ended in another state."}, "notes": ["A learned potential took the relaxation's first steps, and DFT finished it. No distortion of lower symmetry was looked for, except any that an order of spins or orbitals brings, so the crystal may be unstable against one.", "The hull is built from a list of measured and predicted phases of these elements, in the same method. Most of those were relaxed by a learned potential and then loosely by DFT, which in a few left the potential's cell as it was.", "In our tests the cohesive energies of 22 transition metals missed by 0.4 eV per atom on average, and a compound carries its elements' errors in proportion.", "The states at the Fermi level are averaged over about 0.1 eV.", "A label such as La1 counts that element's sites, in the structure's order.", "The relaxed crystal is itself among the listed phases, one from the Materials Project.", "Without a U, r²SCAN can turn an insulating oxide or halide with moments into a metal.", "The calculation leaves out spin–orbit coupling, which is strong on Ru, and can change or remove the moments, and with them the order and any gap.", "r²SCAN can give a metal moments that are too large, or that the real one lacks, and can choose the wrong order."], "caution": "Some of these results are doubtful; see the notes after them.", "values": {"formation_energy_eV_per_atom": -3.059, "energy_above_hull_meV_per_atom": 51, "cohesive_energy_eV_per_atom": 6.06, "band_gap_eV": 0.0, "states_at_fermi_level_per_eV_per_atom": 0.06, "unenhanced_sommerfeld_coefficient_mJ_per_K2_per_mol_of_atoms": 0.15, "density_g_per_cm3": 6.25, "volume_Å3_per_atom": 13.56, "magnetic_order": "ferromagnetic", "kind_of_order_is_decided_in_this_method": false, "net_moment_μB_per_formula_unit": 2.0, "dimensions_of_bonding": 3, "is_polar": false, "nearest_neighbours_Å": {"Mg–O": 1.94, "Ru–O": 1.94, "La–O": 2.33, "Sr–O": 2.34}, "neighbours": {"Sr": "9 O (1 at 2.34, 4 at 2.66 and 4 at 2.76 Å)", "La1 and La2": "9 O at 2.33 to 2.79 Å", "Mg": "6 O (4 at 1.94, 1 at 2.14 and 1 at 2.25 Å) [MgO₆ octahedron, uneven bonds]", "Ru": "6 O (4 at 1.94 and 2 at 2.08 Å) [RuO₆ octahedron]", "O1": "2 Ru at 1.94 Å (180° apart) and 4 Sr at 2.66 Å", "O2": "1 Ru at 2.08 Å, 1 La at 2.51 Å and 4 Sr at 2.76 Å", "O3": "1 Mg at 2.25 Å and 5 La (1 at 2.33 and 4 at 2.79 Å)", "O4": "1 Mg at 2.14 Å, 1 Sr at 2.34 Å and 4 La at 2.78 Å", "O5": "2 Mg at 1.94 Å (179° apart) and 4 La at 2.60 Å"}, "shortest_distances_of_other_pairs_Å": {"La–Mg": 3.23, "Sr–Ru": 3.29, "La–La": 3.45, "Sr–Sr": 3.65, "Mg–Mg": 3.88, "Ru–Ru": 3.88, "Sr–La": 3.9}, "lowest_mixture_of_other_formulas": [{"formula": "La2O3", "space_group": "P-3m1", "share_of_atoms": 0.461, "formation_energy_eV_per_atom": -3.683, "structure_is_from": "the Materials Project"}, {"formula": "Sr10MgRu4O20", "space_group": "I4/m", "share_of_atoms": 0.312, "formation_energy_eV_per_atom": -2.473, "structure_is_by_analogy": true}, {"formula": "MgO", "space_group": "Fm-3m", "share_of_atoms": 0.161, "formation_energy_eV_per_atom": -2.973, "structure_is_from": "the Materials Project"}, {"formula": "SrLaMgRuO6", "space_group": "Pc", "share_of_atoms": 0.059, "formation_energy_eV_per_atom": -2.689, "structure_is_from": "the Materials Project"}, {"formula": "Ru", "share_of_atoms": 0.006}], "energy_above_that_mixture_meV_per_atom": 51}, "structure": {"cell": {"a": 3.88, "c": 37.847}, "sites": [["Sr", "4e", 0, 0, 0.4518], ["La", "4e", 0, 0, 0.1212], ["La", "4e", 0, 0, 0.2125], ["Mg", "4e", 0, 0, 0.3335], ["Ru", "2a", 0, 0, 0], ["O", "4c", 0, 0.5, 0], ["O", "4e", 0, 0, 0.055], ["O", "4e", 0, 0, 0.2741], ["O", "4e", 0, 0, 0.3899], ["O", "8g", 0, 0.5, 0.1669]], "relaxed_in": "r²SCAN", "before_relaxation": {"source": "a calculated one from the Alexandria database", "space_group": "I4/mmm", "cell": {"a": 3.903, "c": 38.082}, "sites": [["Sr", "4e", 0, 0, 0.4511], ["La", "4e", 0, 0, 0.1216], ["La", "4e", 0, 0, 0.2127], ["Mg", "4e", 0, 0, 0.3332], ["Ru", "2a", 0, 0, 0], ["O", "4c", 0, 0.5, 0], ["O", "4e", 0, 0, 0.056], ["O", "4e", 0, 0, 0.2736], ["O", "4e", 0, 0, 0.3896], ["O", "8g", 0, 0.5, 0.1672]]}}, "notes_on_the_results": {"notes": ["Through its 9 O, Sr shares faces with 5 Sr and 4 Ru, edges with 4 La, and corners with 8 Sr and 1 Mg. Through its 9 O, La1 shares faces with 5 La and 4 Mg, edges with 4 Sr, and corners with 8 La and 1 Ru. Through its 9 O, La2 shares faces with 5 La and 4 Mg, edges with 4 La, and corners with 8 La and 1 Mg. Through its 6 O, Mg shares faces with 8 La, and corners with 1 Sr, 1 La and 4 Mg (Mg–O–Mg 179°). Through its 6 O, Ru shares faces with 8 Sr, and corners with 2 La and 4 Ru (Ru–O–Ru 180°).", "The formation energy is relative to fcc Sr (ferromagnetic in r²SCAN, unlike the real metal; the moments lower that metal by about 8 meV per Sr atom), double hcp La, hcp Mg, hcp Ru and O₂ molecules.", "Another structure of this formula, one from the Materials Project in space group P4/nmm, lies 9 meV per atom below the crystal. That structure has a formation energy of −3.068 eV per atom and 13.6 Å³ per atom, and is listed with 42 atoms in its primitive cell. On its own mesh of k-points, that structure's gap is zero in r²SCAN (a full calculation may find another magnetic order, and a gap that differs by about 1 eV).", "The magnetic order is undecided, since the lowest states are too close to rank with confidence.", "The Ru ions lie on a symmetry axis and, by a rough count from the net moment, may have their d level partly filled, and no run started from a Jahn–Teller distortion that alternates from ion to ion. So r²SCAN could have missed a gap that needs such a distortion, or an order of the orbitals or charges."]}, "run_times": {"relaxation_and_ground_state": ["The learned potential PET-MAD, first guess at the structure, which DFT may not use (21 atoms): 10 s on 4 vCPUs (Intel Xeon).", "r²SCAN single point, 2 runs (21 atoms): 17 s (121 k-points, light settings) and 34 s (49 k-points, spin-polarised) on 4 vCPUs (Intel Xeon).", "r²SCAN single point, 11 runs (spin-polarised): from 7 s (21 atoms, 144 k-points, light settings) to 8.7 min (84 atoms, 150 k-points) on 16 vCPUs, summing to 16 min.", "r²SCAN relaxation, 2 runs (spin-polarised): 72 s (21 atoms, 169 k-points, 7 steps) and 1.8 min (84 atoms, 40 k-points, 5 steps) on 16 vCPUs (Intel Xeon).", "r²SCAN single point with band energies, 2 runs (21 atoms, 324 k-points, spin-polarised): 21 s (bands at 103 k-points) and 22 s (bands at 16 k-points) on 16 vCPUs.", "Together these used 5.4 vCPU-hours."]}}